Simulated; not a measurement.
{"formula": "GaAl7N8", "space_group": "Cm", "property": "a dopant's or impurity's charge states, levels and formation energy", "of": {"defect": "Ti on Al's site", "site": ["Al", "4b", 0.2511, 0.2502, 0.5008]}, "series": ["Guests on Al's site in GaAl7N8 (Cm)", "Ti on Al's site in different crystals"], "results": {"r²SCAN": {"method": {"name": "r²SCAN supercell at one k-point, searched from several starting structures in PBEsol, corrected for its size, and set against HSE06's band edges, with the energies of the states that are stable or nearly so from a larger supercell of 128 atoms", "program": "VASP 6.6.1 for the supercells and the alignment of the band edges, and our DFT code for the host's permittivities, gap in HSE06 and competing phases, with our own scripts for the search, the relaxations and the size correction", "known_error": "As it's run here, against 45 measured levels of 3d metals on a site (19 in Si or Ge), this method was 0.21 eV off on average, or 17% of the gap (101% at worst), and mostly too high, where guessing mid-gap is 24% off. Any that it didn't find in the gap (8) count as at its edge. That missed our pass mark, since it often mistook the change from one guest to another. As it's run here, 30 levels of 3d metals were 0.19 eV from measured ones on average, or 22% of their mean depth, and mostly too high. Any that it didn't find in the gap (1) count as at its edge. The tests of the method as it's run here weren't blind: the calculation, and our rules for which values count, were refined after results on those cases had been seen, though nothing was fitted to them. With earlier builds and no larger supercell, a blind test passed our mark on 28 levels of Ti to Cu, nearly all in tetrahedral semiconductors, whose depths were 0.18 eV from measured ones on average (21% of the mean depth), though both in gaps of over 3.5 eV were 0.8 eV too high. Formation energies were checked only for 8 interstitial 3d metals in Si, and were 0.43 eV (16%) from measured ones on average, and mostly too low.", "formation_energies": "They are VASP's, all lowered by 0.14 eV, which is our DFT code's difference from it on single points at a charge of +1, each with its own elements. That is because VASP's PAW files here are lighter."}, "values": {"host_band_gap_in_HSE06_eV": 5.23, "stable_charges": [1, 0, -1], "transition_levels": [{"charges": "+1/0", "above_valence_band_eV": 3.83, "below_conduction_band_eV": 1.39}, {"charges": "0/-1", "below_conduction_band_eV": 0.27}], "formation_energy_with_fermi_level_at_valence_band_top_eV": {"+1": -1.66, "0": 2.17, "-1": 7.14, "-2": 13.21}, "formation_energy_with_fermi_level_in_mid_gap_eV": 0.95, "growth_for_these_energies": {"favours_the_defect": "most", "chemical_potentials_from_elements_at_0_K_eV": {"Ti": -2.6, "Al": -1.96}, "in_equilibrium_with": ["solid AlN from the Materials Project", "solid TiN from the Materials Project"]}, "unpaired_electrons": {"+1": 0, "0": 1, "-1": 2}, "capture_of_a_carrier": {"charge_before": 0, "captures": "hole", "zero_phonon_line_eV": 3.84, "relaxation_energy_eV": 0.78, "mean_phonon_energy_meV": 84, "huang_rhys_factor": 9.2, "classical_barrier_to_nonradiative_capture_eV": 2.99, "emission_peak_if_radiative_eV": 3.05, "emission_width_at_300_K_eV": 0.63}}, "bader_charges": {"method": "Bader's partition of r²SCAN's density in our DFT code, on VASP's structures and spins, in units of e. They are usually much smaller than formal charges.", "by_the_cell's_charge": {"+1": {"guest": 2.06, "atom_that_it_replaces": 2.5, "nearest_neighbours": [{"element": "N", "count": 4, "mean_charge": -2.11, "in_the_perfect_crystal": -2.39}]}, "0": {"guest": 1.79, "atom_that_it_replaces": 2.5, "nearest_neighbours": [{"element": "N", "count": 4, "mean_charge": -2.22, "in_the_perfect_crystal": -2.39}]}, "−1": {"guest": 1.45, "atom_that_it_replaces": 2.5, "nearest_neighbours": [{"element": "N", "count": 4, "mean_charge": -2.3, "in_the_perfect_crystal": -2.39}]}}}, "second_code": {"method": "Our DFT code repeated the stable states in r²SCAN as single points on VASP's structures and spins, with its own PAW files and its own energies of the elements. It then searched each for a lower electronic state, with the spin free and the atoms held. The structures, the band edges, any change in a larger supercell and any hydrogen-like estimate are taken from the first calculation, so those aren't checked.", "levels_above_valence_band": {"(+1/0)": {"VASP_eV": 3.83, "dft_eV": 3.83, "difference_as_percent_of_the_gap": -0.1}, "(0/−1)": {"dft_eV": 4.97, "difference_as_percent_of_the_gap": 0.1}}, "formation_energy_from_the_elements_in_mid_gap": {"VASP_eV": 0.45, "dft_eV": 0.31, "difference_as_percent": -31.0}, "search_by_charge": {"+1": "It found no state more than 0.05 eV lower.", "0": "It found no state more than 0.05 eV lower.", "−1": "It found no state more than 0.05 eV lower."}}, "g0w0": {"method": "Our DFT code ran G₀W₀ from r²SCAN, without spin–orbit coupling, on the host's own cell, with a k-mesh of 3×3×3, and on the defect's closed shells, with the supercell's 64 sites and one k-point. A closed shell's quasiparticle gives the level with the atoms held, and our own code corrects that for the cell's size, taking its charge as a point. VASP's energy of the relaxation that follows is added where an electron leaves, and subtracted where one arrives. A level that takes several electrons at once is the mean of its steps. These levels weren't converged in the cell's size or checked against measurements, and a d or f level can depend strongly on the functional from which G₀W₀ starts.", "host's_gap_eV": 5.96, "levels": {"(+1/0)": {"r²SCAN's_level_as_percent_of_HSE06's_gap": 73, "G₀W₀'s_level_above_its_valence_band_eV": 4.0, "as_percent_of_its_gap": 67, "steps": [{"from_charge": 1, "to_charge": 0, "G₀W₀'s_level_with_the_atoms_held_eV": 4.69, "r²SCAN's_relaxation_energy_eV": 0.7, "change_in_a_larger_supercell_eV": 0.01}]}}}}, "HSE06": {"method": {"name": "HSE06 supercell at one k-point, with the atoms relaxed from where r²SCAN left them after a search in PBEsol, and corrected for its size, with r²SCAN's changes of energy in a larger supercell of 128 atoms", "program": "Our DFT code, after the semilocal runs in VASP 6.6.1, with our own scripts for the search, the relaxations and the size correction", "known_error": "As it's run here, against 45 measured levels of 3d metals on a site (19 in Si or Ge), this method was 0.18 eV off on average, or 16% of the gap (101% at worst), where guessing mid-gap is 24% off. Any that it didn't find in the gap (7) count as at its edge. That missed our pass mark, since it often mistook the change from one guest to another. As it's run here, 30 levels of 3d metals were 0.18 eV from measured ones on average, or 21% of their mean depth. Any that it didn't find in the gap (5) count as at its edge. The tests of the method as it's run here weren't blind: the calculation, and our rules for which values count, were refined after results on those cases had been seen, though nothing was fitted to them."}, "values": {"host_band_gap_eV": 5.23, "stable_charges": [1, 0, -1], "transition_levels": [{"charges": "+1/0", "above_valence_band_eV": 3.51, "below_conduction_band_eV": 1.72}, {"charges": "0/-1", "above_valence_band_eV": 4.88, "below_conduction_band_eV": 0.35}], "capture_of_a_carrier": {"charge_before": 0, "captures": "hole", "zero_phonon_line_eV": 3.51, "relaxation_energy_eV": 0.79, "mean_phonon_energy_meV": 86, "huang_rhys_factor": 9.1, "classical_barrier_to_nonradiative_capture_eV": 2.35, "emission_peak_if_radiative_eV": 2.72, "emission_width_at_300_K_eV": 0.64}}}, "DD-RSH-CAM": {"method": {"name": "DD-RSH-CAM supercell at one k-point, with the atoms relaxed from where r²SCAN left them after a search in PBEsol, and corrected for its size, with r²SCAN's changes of energy in a larger supercell of 128 atoms", "program": "Our DFT code, after the semilocal runs in VASP 6.6.1, with our own scripts for the search, the relaxations and the size correction", "known_error": "As it's run here, against 42 measured levels of 3d metals on a site (19 in Si or Ge), this method was 0.23 eV off on average, or 19% of the gap (89% at worst), where guessing mid-gap is 24% off. Any that it didn't find in the gap (7) count as at its edge. That missed our pass mark, since it often mistook the change from one guest to another. It gave no value for 3 more. As it's run here, 27 levels of 3d metals were 0.44 eV from measured ones on average, or 51% of their mean depth. We count that as a miss. Any that it didn't find in the gap (7) count as at its edge. It gave no value for 3 more, which may be the harder ones. The tests of the method as it's run here weren't blind: the calculation, and our rules for which values count, were refined after results on those cases had been seen, though nothing was fitted to them."}, "values": {"host_band_gap_eV": 5.99, "stable_charges": [1, 0, -1], "transition_levels": [{"charges": "+1/0", "above_valence_band_eV": 3.85, "below_conduction_band_eV": 2.14}, {"charges": "0/-1", "above_valence_band_eV": 5.41, "below_conduction_band_eV": 0.58}], "capture_of_a_carrier": {"charge_before": 0, "captures": "hole", "zero_phonon_line_eV": 3.85, "relaxation_energy_eV": 0.9, "mean_phonon_energy_meV": 87, "huang_rhys_factor": 10.3, "classical_barrier_to_nonradiative_capture_eV": 2.43, "emission_peak_if_radiative_eV": 2.95, "emission_width_at_300_K_eV": 0.68}}}}, "formation_energy_from_the_elements_in_mid_gap": {"about": "The guest comes from its element at 0 K, and any atom that it replaces returns to its own, so no compound limits their chemical potentials. The Fermi level is in the middle of HSE06's gap, and each method has its own lowest charge there. The elements have r²SCAN's structures and magnetic orders in each method, but for weak moments and moves worth under 0.05 eV, and any change that r²SCAN found in a larger supercell is added in each. Unless it's noted otherwise, the r²SCAN and rev-vdW-DF2 values are VASP's, shifted by our DFT code's difference from it on single points in r²SCAN. The HSE06 value comes from the same code and supercells as its levels, with no dispersion forces. The rev-vdW-DF2 value comes from single points in VASP on r²SCAN's structures and spins, at each charge within 0.5 eV of the lowest in r²SCAN. HSE06's and rev-vdW-DF2's formation energies haven't been checked against measurements. HSE06's value rests on elemental Ti, and a hybrid is poorly suited to a metal with partly filled d bands.", "r²SCAN": {"program": "VASP, shifted towards our DFT code", "charge": 1, "energy_eV": 0.31}, "HSE06": {"program": "our DFT code", "charge": 1, "energy_eV": 0.26, "by_charge_with_fermi_level_at_valence_band_top_eV": {"+1": -2.36, "0": 1.15, "−1": 6.02}}, "rev-vdW-DF2": {"program": "VASP, shifted towards our DFT code", "charge": 1, "energy_eV": 0.45}, "agreement": {"on_the_sign": "they agree", "spread_eV": 0.19, "spread_as_percent_of_the_mean_size": 56}}, "explaining_quantities": {"about": "These are for the first supercell, and the charges that came out stable, except those whose energy is only an estimate. Each functional relaxes from the last one's structure, and stops once it's predicted to gain under 8 meV more (16 in r²SCAN, after its first step), so distances may be a few hundredths of an Å off its own minimum, or still the last one's. One k-point can split bonds that should be equal, by as much as 6% for a soft centre in a narrow gap, and so a splitting of that size doesn't show a real distortion. A guest's move off its site may be false too. Orbitals are Kohn–Sham ones at the supercell's one k-point, which misses the band edges, and count from that functional's own valence-band top with no correction for the cell's charge, so they aren't transition levels. The nearest atoms needn't all be bonded.", "host_band_edges_on_r²SCAN's_structure_with_the_mean_potentials_aligned": {"r²SCAN": {"valence_band_top_eV": 0.0, "conduction_band_bottom_eV": 4.48}, "HSE06": {"valence_band_top_eV": -0.63, "conduction_band_bottom_eV": 4.59}}, "host_static_permittivity_in_r²SCAN_principal_values": [8.0, 8.0, 9.3], "r²SCAN": {"moments_and_shares": "within VASP's atomic spheres", "nearest_atoms_of_the_replaced_atom_Å": {"N": [1.88, 1.88, 1.89, 1.9]}, "by_charge": {"+1": {"nearest_atoms_Å": {"N": [1.92, 1.92, 1.93, 1.94]}, "guest_off_its_site_Å": 0.03, "largest_move_of_a_host_atom_Å": 0.05, "the_cell's_moment_μB": 0, "highest_filled_orbital": {"eV": -0.24, "percent_on_the_guest": 1}, "lowest_empty_orbital": {"eV": 3.49, "percent_on_the_guest": 86}}, "0": {"nearest_atoms_Å": {"N": [1.96, 2.0, 2.02, 2.08]}, "guest_off_its_site_Å": 0.1, "largest_move_of_a_host_atom_Å": 0.14, "the_cell's_moment_μB": 1, "moment_on_the_guest_μB": 0.84, "highest_filled_orbital": {"eV": 3.38, "percent_on_the_guest": 87}, "lowest_empty_orbital": {"eV": 4.06, "percent_on_the_guest": 89}}, "-1": {"nearest_atoms_Å": {"N": [2.06, 2.07, 2.08, 2.23]}, "guest_off_its_site_Å": 0.24, "largest_move_of_a_host_atom_Å": 0.25, "the_cell's_moment_μB": 2, "moment_on_the_guest_μB": 1.49, "highest_filled_orbital": {"eV": 4.09, "percent_on_the_guest": 88}, "lowest_empty_orbital": {"eV": 5.29, "percent_on_the_guest": 48}}}}, "HSE06": {"moments_and_shares": "Hirshfeld's and Voronoi's, in our DFT code", "nearest_atoms_of_the_replaced_atom_Å": {"N": [1.88, 1.88, 1.89, 1.9]}, "by_charge": {"+1": {"nearest_atoms_Å": {"N": [1.9, 1.9, 1.91, 1.93]}, "guest_off_its_site_Å": 0.03, "largest_move_of_a_host_atom_Å": 0.04, "the_cell's_moment_μB": 0, "highest_filled_orbital": {"eV": -0.25, "percent_on_the_guest": 0}, "lowest_empty_orbital": {"eV": 4.68, "percent_on_the_guest": 68}}, "0": {"nearest_atoms_Å": {"N": [1.95, 1.98, 2.0, 2.06]}, "guest_off_its_site_Å": 0.1, "largest_move_of_a_host_atom_Å": 0.12, "the_cell's_moment_μB": 1, "moment_on_the_guest_μB": 0.82, "highest_filled_orbital": {"eV": 2.87, "percent_on_the_guest": 72}, "lowest_empty_orbital": {"eV": 5.44, "percent_on_the_guest": 65}}, "-1": {"nearest_atoms_Å": {"N": [2.05, 2.06, 2.07, 2.21]}, "guest_off_its_site_Å": 0.21, "largest_move_of_a_host_atom_Å": 0.24, "the_cell's_moment_μB": 2, "moment_on_the_guest_μB": 1.51, "highest_filled_orbital": {"eV": 3.96, "percent_on_the_guest": 71}, "lowest_empty_orbital": {"eV": 6.16, "percent_on_the_guest": 6}}}}, "DD-RSH-CAM": {"moments_and_shares": "Hirshfeld's and Voronoi's, in our DFT code", "nearest_atoms_of_the_replaced_atom_Å": {"N": [1.88, 1.88, 1.89, 1.9]}, "by_charge": {"+1": {"nearest_atoms_Å": {"N": [1.9, 1.9, 1.91, 1.92]}, "guest_off_its_site_Å": 0.03, "largest_move_of_a_host_atom_Å": 0.04, "the_cell's_moment_μB": 0, "highest_filled_orbital": {"eV": -0.27, "percent_on_the_guest": 0}, "lowest_empty_orbital": {"eV": 5.96, "percent_on_the_guest": 63}}, "0": {"nearest_atoms_Å": {"N": [1.96, 2.0, 2.0, 2.06]}, "guest_off_its_site_Å": 0.09, "largest_move_of_a_host_atom_Å": 0.13, "the_cell's_moment_μB": 1, "moment_on_the_guest_μB": 0.85, "highest_filled_orbital": {"eV": 2.15, "percent_on_the_guest": 71}, "lowest_empty_orbital": {"eV": 6.67, "percent_on_the_guest": 59}}, "-1": {"nearest_atoms_Å": {"N": [2.08, 2.08, 2.1, 2.19]}, "guest_off_its_site_Å": 0.14, "largest_move_of_a_host_atom_Å": 0.25, "the_cell's_moment_μB": 2, "moment_on_the_guest_μB": 1.59, "highest_filled_orbital": {"eV": 3.61, "percent_on_the_guest": 75}, "lowest_empty_orbital": {"eV": 7.04, "percent_on_the_guest": 2}}}}}, "structure": {"host": {"relaxed_in": "r²SCAN", "relaxed_by": "our DFT code", "cell": {"a": 10.019, "b": 6.231, "c": 7.364, "beta": 132.87}, "sites": [["Ga", "2a", 0, 0, 0], ["Al", "2a", 0.0854, 0, 0.6667], ["Al", "2a", 0.5012, 0, 0.0005], ["Al", "2a", 0.5827, 0, 0.666], ["Al", "4b", 0.2511, 0.2502, 0.5008], ["Al", "4b", 0.3348, 0.2494, 0.1681], ["N", "2a", 0.3109, 0, 0.0007], ["N", "2a", 0.3929, 0, 0.6667], ["N", "2a", 0.8052, 0, 1], ["N", "2a", 0.8928, 0, 0.6602], ["N", "4b", 0.0613, 0.2506, 0.5008], ["N", "4b", 0.1471, 0.2548, 0.1709]], "starting_structure": "an ordered model of a disordered alloy, made by putting other elements into a structure from the Materials Project or the Crystallography Open Database and relaxing it with the learned potential PET-OMat"}, "defect_in_r²SCAN": {"supercell_vectors_Å": [[-5.009, -6.231, -5.396], [5.009, -6.231, 5.396], [-5.01, -6.231, 5.398]], "the_16_nearest_atoms_from_the_guest_by_charge_Å": {"+1": [["N", 0.59, 0.03, -1.82], ["N", 0.6, 1.6, 0.88], ["N", 0.57, -1.6, 0.92], ["N", -1.94, 0.0, 0.0], ["N", 3.05, -0.01, 0.0], ["Al", 2.5, -1.58, 0.9], ["Al", 2.51, -0.01, -1.81], ["Al", 2.52, 1.57, 0.91], ["Al", -2.54, -1.59, 0.91], ["Al", -2.56, 0.0, -1.83], ["Al", -2.57, 1.58, 0.91], ["Ga", -0.05, 1.56, 2.73], ["Al", -0.04, 3.15, -0.01], ["Al", -0.04, 1.58, -2.73], ["Al", -0.04, -1.57, 2.74], ["Al", -0.04, -3.16, -0.01]], "0": [["N", 0.55, 1.65, 0.91], ["N", 0.55, -0.02, -1.92], ["N", 0.54, -1.71, 0.93], ["N", -2.08, -0.01, -0.01], ["N", 2.97, -0.04, -0.01], ["Al", 2.44, 1.55, 0.9], ["Al", 2.42, -1.62, 0.9], ["Al", 2.43, -0.04, -1.84], ["Al", -0.11, 3.12, -0.02], ["Ga", -0.12, 1.54, 2.72], ["Al", -0.1, 1.53, -2.74], ["Al", -0.1, -1.62, 2.7], ["Al", -2.59, -1.58, 0.89], ["Al", -2.64, 1.54, 0.88], ["Al", -2.61, -0.02, -1.81], ["Al", -0.1, -3.18, -0.01]], "-1": [["N", 0.44, 1.76, 0.97], ["N", 0.43, 0.04, -2.02], ["N", 0.4, -1.77, 1.02], ["N", -2.23, 0.01, 0.0], ["N", 2.81, 0.0, 0.0], ["Al", 2.25, -1.59, 0.92], ["Al", 2.27, 0.0, -1.84], ["Al", 2.29, 1.6, 0.92], ["Ga", -0.26, 1.59, 2.72], ["Al", -0.25, -3.15, 0.01], ["Ga", -0.26, -1.56, -2.74], ["Al", -0.25, 3.15, 0.01], ["Al", -0.25, -1.59, 2.73], ["Al", -0.25, 1.58, -2.75], ["Al", -2.72, -1.54, 0.89], ["Al", -2.74, 0.01, -1.78]]}}}, "notes": {"on all the methods": ["Charges from +1 to −3 were calculated, in a supercell of 64 atoms whose images lie 9.6 Å apart. There, at one mean-value k-point, away from Γ, VASP relaxed 121 defect structures with PBEsol, and then, with r²SCAN, the best at each charge that the defect held. A relaxation stops, often at its first step in the second functional, once it is predicted to gain under 4 meV more in the first or 8 meV in the second (16 after its first step), and that gain is counted. One that runs out of steps may have up to 50 meV left. The size correction (after Kumagai and Oba) uses a static permittivity of 8.0 to 9.3 by axis. Of the structures in PBEsol, 20 began from random distortions on the reported site, at charges of +1, 0 and −1. Where PBEsol left other forms near the best there, the lowest few were relaxed in r²SCAN too. Last, five in PBEsol began from the best structure of a nearby charge. That stage found no clearly lower state that is counted. Each of three sites of Al had its own search through the charges. The numbers here are for the site Al4, on which the defect costs least in r²SCAN, to within 0.05 eV, at a charge of 0. Of the five sites that Al has, only three were calculated.", "The levels on the other sites are only for information, and are from r²SCAN's energies in the first supercell, counted from HSE06's valence-band top.", "Only the nearest neighbours are listed, so longer bonds may be left out.", "An element's sites are numbered in the order in which the structure lists them.", "Every value leaves out spin–orbit coupling, which in r²SCAN hardly changes the host's gap.", "The host was relaxed with its symmetry kept. On a coarser k-mesh that both codes took, VASP's gap with the supercell's PAW files differs from our DFT code's in HSE06 by −0.008 eV (−0.2%), and in DD-RSH-CAM by −0.045 eV (−0.7%). The conduction-band bottom is set by our DFT code's gap, so depths below it from VASP's cells would change by as much against VASP's own.", "DD-RSH-CAM's share of exact exchange comes from the electronic permittivity in r²SCAN, and wasn't made self-consistent. Fitted to the screening in the random-phase approximation on r²SCAN's bands, its inverse range is 1.44 Å⁻¹.", "The search can still miss a lower structure. In 91 settled defects of a random sample, twelve further random starting structures at each charge that they held lowered the least energy at some Fermi level by over 0.1 eV in 11, in r²SCAN's first supercell. The median of those falls was 0.4 eV (17% of the gap), and the largest 1.9 eV. Counting unstable charges too, 27 of 424 states fell by over 0.1 eV. This record's values include no such further random structures.", "To scale any error here, 0.1 eV is 1.9% of this crystal's gap in HSE06. The tests and other runs of ours that the methods' notes cite mostly used earlier builds of the programs."], "on r²SCAN": ["Aligned by the mean electrostatic potential, HSE06's valence-band top lies 0.63 eV below r²SCAN's, and its conduction-band bottom 0.11 eV above r²SCAN's, whose gap is 4.48 eV with the supercell's settings. Unless it is said below, a deep level stays put while those edges move, so its depth changes by that edge's shift.", "With r²SCAN, VASP also relaxed the states that are stable or nearly so in a larger supercell, of 128 atoms whose images lie 11.8 Å apart, and corrected them likewise. That changed their energies by +0.02 eV at +1, +0.04 eV at 0 and +0.05 eV at −1. The results include those changes, while the structures and the relaxation that follows a capture are the first cell's. Any other charge takes the change of the nearest one that was repeated. Counting from the valence-band top, the first cell alone gave (+1/0) at 3.82 eV; (0/−1) at 4.95 eV.", "At a charge of +1, it has 4 N at 1.93 Å, where Al had 4 N at 1.89 Å. At a charge of 0, with one unpaired electron and 94% of the atoms' spin on one Ti, it has 4 N at 1.96 to 2.08 Å, where Al had 4 N at 1.89 Å. At a charge of −1, with two unpaired electrons and 95% of the atoms' spin on one Ti, it has 4 N at 2.06 to 2.23 Å, where Al had 4 N at 1.89 Å.", "These energies put the crystal 2 meV per atom above its competing phases of other formulas, which is within the functional's error, so it is taken as level with them, which narrows the chemical potentials' range or fixes them.", "At a charge of 0 the defect can capture a hole from the valence-band top, which frees 3.84 eV. The atoms then move, by 1.0 amu^½ Å in mass-weighted distance, and give 0.78 eV to phonons, so the emission peaks at 3.05 eV. Of that relaxation, 0.24 eV is the correction for the cell's size, mostly for the ions' polarisation beyond it. The motion and its forces are only those within the cell. By the forces that set off that motion, the phonons' mean energy is 84 meV, and so the Huang–Rhys factor is 9.2. That makes the band 0.60 eV wide at half its height in the cold, and 0.63 eV at 300 K. The two states' parabolas cross 3.0 eV up, which is the classical barrier to capture without light. Any error in HSE06's gap passes into these energies. Stiff modes rule the phonons' mean energy, so the Huang–Rhys factor is a lower bound. This isn't the light of a transition within Ti's own d or f shells, which wasn't calculated. In our tests of an earlier version of this method in GaN, emission peaks were 0.15 to 0.9 eV too low, or 4 to 26% of its gap.", "Where Ti has a partly filled d or f shell, its levels are less sure, since r²SCAN misplaces such a shell.", "With the Fermi level at the valence-band top, the formation energy is 19.38 eV at a charge of −3. By these runs that charge is never stable, and in a larger cell the defect may not keep it.", "N₂ is taken as no richer than at 1000 K and 1 bar, and all else is at 0 K. With the Fermi level less than 1.66 eV above the valence-band top its energy is below zero, so it would form until it had pushed the Fermi level back.", "HSE06 often makes so wide a gap too narrow, by a few tenths of an eV or, in the widest, by over 2 eV, so levels may lie further from one edge or both than is given, and one just inside the true gap may be missed. The edges' error also passes into the formation energies of charged states, and of those with a shallow or localised carrier.", "The chemical potentials rest on energies at 0 K in r²SCAN, by our DFT code, of the elements, the host and any competing phases, each relaxed within its symmetry and searched for lower magnetic states in small cells. Those phases were picked from lists of known and predicted crystals by earlier calculations and learned potentials' estimates, so one may have been missed. Unmeasured cells that seem to be only the host with a little of the guest weren't counted.", "The formation energy depends only on the difference between the two chemical potentials, and other pairs may give the same."], "on HSE06": ["Our DFT code then relaxed the perfect cell and five of the defect's structures in HSE06, on the same lattice. The perfect cell's atoms moved by up to 0.01 Å, which gained 0.01 eV, and the defect's structures were given the same moves beforehand. The valence-band top and the gap of 5.23 eV are HSE06's by our DFT code for the crystal's own cell, whose atoms were relaxed likewise, but on a k-mesh and with its symmetry kept. That hardly changed the gap.", "At each structure's end our DFT code searched for a lower electronic state, with the net spin free. The atoms were held in that search, so it can miss a state that is lower only once they have moved. For the states that count it found none more than 0.03 eV lower.", "With r²SCAN, VASP also relaxed the states that are stable or nearly so in a larger supercell, of 128 atoms whose images lie 11.8 Å apart, and corrected them likewise. That changed their energies by +0.02 eV at +1, +0.04 eV at 0 and +0.05 eV at −1. HSE06 wasn't run in that cell, and its energies at those charges are given the same changes. Any other charge takes the change of the nearest one that was repeated.", "As the Fermi level rises through the gap, the defect's charge goes from +1 to 0, then −1. (+1/0) lies 3.51 eV above the valence-band top and 1.72 eV below the conduction-band bottom. (0/−1) lies 4.88 eV above the valence-band top and 0.35 eV below the conduction-band bottom.", "At a charge of +1, it has 4 N at 1.90 to 1.93 Å, where Al had 4 N at 1.89 Å. At a charge of 0, with one unpaired electron and 82% of the atoms' spin on one Ti, it has 4 N at 1.95 to 2.06 Å, where Al had 4 N at 1.89 Å. At a charge of −1, with two unpaired electrons and 75% of the atoms' spin on one Ti, it has 4 N at 2.05 to 2.21 Å, where Al had 4 N at 1.89 Å.", "The defect's own relaxation in HSE06 gained 0.02 eV at +1, 0.02 eV at 0, 0.02 eV at −1, 0.06 eV at −2 and 0.03 eV at −3.", "At a charge of 0 the defect can capture a hole from the valence-band top, which frees 3.51 eV. The atoms then move, by 1.0 amu^½ Å in mass-weighted distance, and give 0.79 eV to phonons, so the emission peaks at 2.72 eV. Of that relaxation, 0.24 eV is the correction for the cell's size, mostly for the ions' polarisation beyond it. The motion and its forces are only those within the cell. By the forces that set off that motion, the phonons' mean energy is 86 meV, and so the Huang–Rhys factor is 9.1. That makes the band 0.61 eV wide at half its height in the cold, and 0.64 eV at 300 K. The two states' parabolas cross 2.4 eV up, which is the classical barrier to capture without light. Any error in HSE06's gap passes into these energies. Stiff modes rule the phonons' mean energy, so the Huang–Rhys factor is a lower bound. This isn't the light of a transition within Ti's own d or f shells, which wasn't calculated. This hybrid's light, as it's calculated here, wasn't checked against measurement.", "Where Ti has a partly filled d or f shell, its levels are less sure, since its starting structures and spins come from semilocal functionals, and a hybrid too can misplace such a shell.", "HSE06 often makes so wide a gap too narrow, by a few tenths of an eV or, in the widest, by over 2 eV, so levels may lie further from one edge or both than is given, and one just inside the true gap may be missed."], "on DD-RSH-CAM": ["Our DFT code then relaxed the perfect cell and six of the defect's structures in DD-RSH-CAM, on the same lattice. The perfect cell's atoms moved by up to 0.01 Å, which gained 0.00 eV, and the defect's structures were given the same moves beforehand. The valence-band top and the gap of 5.99 eV are DD-RSH-CAM's by our DFT code for the crystal's own cell, whose atoms were relaxed likewise, but on a k-mesh and with its symmetry kept. That hardly changed the gap. DD-RSH-CAM's share of exact exchange falls from 100% at short range to 23% at long range, which is the inverse of the crystal's electronic permittivity, and is half way between at 0.3 Å.", "At each structure's end our DFT code searched for a lower electronic state, with the net spin free. The atoms were held in that search, so it can miss a state that is lower only once they have moved. For the states that count it found none more than 0.03 eV lower.", "With r²SCAN, VASP also relaxed the states that are stable or nearly so in a larger supercell, of 128 atoms whose images lie 11.8 Å apart, and corrected them likewise. That changed their energies by +0.02 eV at +1, +0.04 eV at 0 and +0.05 eV at −1. DD-RSH-CAM wasn't run in that cell, and its energies at those charges are given the same changes. Any other charge takes the change of the nearest one that was repeated.", "As the Fermi level rises through the gap, the defect's charge goes from +1 to 0, then −1. (+1/0) lies 3.85 eV above the valence-band top and 2.14 eV below the conduction-band bottom. (0/−1) lies 5.41 eV above the valence-band top and 0.58 eV below the conduction-band bottom.", "That puts (+1/0) 1.39 eV and (0/−1) 0.27 eV below HSE06's conduction-band bottom.", "At a charge of +1, it has 4 N at 1.90 to 1.92 Å, where Al had 4 N at 1.89 Å. At a charge of 0, with one unpaired electron and 85% of the atoms' spin on one Ti, it has 4 N at 1.96 to 2.06 Å, where Al had 4 N at 1.89 Å. At a charge of −1, with two unpaired electrons and 80% of the atoms' spin on one Ti, it has 4 N at 2.08 to 2.19 Å, where Al had 4 N at 1.89 Å.", "The defect's own relaxation in DD-RSH-CAM gained 0.03 eV at +1, 0.02 eV at 0, 0.06 eV at −1, 0.10 eV at −2 and 0.04 eV at −3.", "At a charge of 0 the defect can capture a hole from the valence-band top, which frees 3.85 eV. The atoms then move, by 1.0 amu^½ Å in mass-weighted distance, and give 0.90 eV to phonons, so the emission peaks at 2.95 eV. Of that relaxation, 0.25 eV is the correction for the cell's size, mostly for the ions' polarisation beyond it. The motion and its forces are only those within the cell. By the forces that set off that motion, the phonons' mean energy is 87 meV, and so the Huang–Rhys factor is 10. That makes the band 0.66 eV wide at half its height in the cold, and 0.68 eV at 300 K. The two states' parabolas cross 2.4 eV up, which is the classical barrier to capture without light. Any error in DD-RSH-CAM's gap passes into these energies. Stiff modes rule the phonons' mean energy, so the Huang–Rhys factor is a lower bound. This isn't the light of a transition within Ti's own d or f shells, which wasn't calculated. This hybrid's light, as it's calculated here, wasn't checked against measurement.", "Where Ti has a partly filled d or f shell, its levels are less sure, since its starting structures and spins come from semilocal functionals, and a hybrid too can misplace such a shell."]}, "run_times": ["HSE06 single point, with a search for lower states, in our DFT code, 2 runs (64 atoms): 64 to 99 s each on 8 vCPUs (AMD EPYC).", "HSE06 relaxation, with a search for lower states, in our DFT code, 6 runs (64 atoms): 53 to 537 s each on 8 vCPUs (AMD EPYC, Intel Xeon).", "HSE06 band edges of the host in our DFT code (16 atoms): 16 s on 16 vCPUs (AMD EPYC).", "HSE06 relaxation of the host's own cell in our DFT code (16 atoms): 155 s on 8 vCPUs (Intel Xeon).", "HSE06 band edges of the host in our DFT code (16 atoms): 84 s on 8 vCPUs (Intel Xeon).", "DD-RSH-CAM single point, with a search for lower states, in our DFT code, 2 runs (64 atoms): 97 to 124 s each on 8 vCPUs (AMD EPYC, Intel Xeon).", "DD-RSH-CAM relaxation, with a search for lower states, in our DFT code, 7 runs (64 atoms): 70 to 2,317 s each on 8 vCPUs (AMD EPYC, Intel Xeon).", "DD-RSH-CAM band edges of the host in our DFT code (16 atoms): 28 s on 16 vCPUs (AMD EPYC).", "DD-RSH-CAM relaxation of the host's own cell in our DFT code (16 atoms): 94 s on 8 vCPUs (AMD EPYC).", "DD-RSH-CAM band edges of the host in our DFT code (16 atoms): 79 s on 8 vCPUs (AMD EPYC).", "HSE06 single point of a reference in our DFT code, 2 runs (1 to 2 atoms): 12 to 49 s each on 8 vCPUs (AMD EPYC, Intel Xeon).", "r²SCAN single point, with a search for lower states, in our DFT code, 4 runs (64 atoms): 20 to 48 s each on 8 vCPUs (AMD EPYC).", "r²SCAN single point of a reference in our DFT code, 2 runs (1 to 2 atoms): 3 to 10 s each on 8 vCPUs (AMD EPYC).", "G₀W₀ of the host in our DFT code (16 atoms): 24 s on 16 vCPUs (AMD EPYC).", "G₀W₀ of a doped supercell in our DFT code (64 atoms): 42 s on 16 vCPUs (Intel Xeon)."]}